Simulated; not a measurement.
{"material": "amorphous As₂₆Ge₂₆Ga₁₇Se₃₁", "nominal_atomic_percent": {"As": 26.0, "Ga": 17.0, "Ge": 26.0, "Se": 31.0}, "how_its_cells_were_made": "A learned potential (a NEP) cooled 6 melts of about 100 atoms (starting temperature 1200 K) at 0.7 K/ps, under 0.3 GPa, and another, PET-MAD, annealed them. VASP, in r²SCAN+rVV10 without spin, then relaxed each glass's atoms and volume at 0 K. The melts were cooled under a load, which was chosen to bring six trial glasses near their measured densities. So fast a quench leaves more disorder than a real glass has, and the composition may really crystallise or unmix.", "cell": "Number 5 of 6. One cell's values scatter about the glass's.", "atoms_in_the_cell": {"As": 25, "Ga": 17, "Ge": 25, "Se": 30}, "structure": {"method": "A learned potential's quench, last relaxed in r²SCAN+rVV10 by our DFT code.", "cubic_cell_side_angstrom": 13.5, "positions_angstrom": {"As": [[3.54, 6.02, 7.6], [7.46, 1.47, 9.53], [9.93, 11.84, 9.94], [10.35, 9.47, 9.81], [5.69, 4.23, 10.95], [6.33, 1.43, 3.89], [11.69, 7.54, 6.78], [3.46, 5.12, 11.29], [6.62, 10.21, 10.09], [0.81, 8.82, 9.46], [13.32, 11.83, 4.91], [6.47, 2.84, 7.48], [6.97, 6.9, 8.24], [0.56, 7.32, 5.97], [0.09, 3.91, 13.28], [7.2, 6.02, 11.77], [8.86, 0.21, 6.14], [10.89, 0.46, 7.46], [1.4, 10.1, 12.42], [7.56, 12.94, 8.2], [12.09, 2.03, 6.04], [8.97, 8.89, 12.97], [11.72, 10.39, 3.77], [5.3, 12.69, 7.18], [4.13, 5.08, 3.7]], "Ga": [[11.61, 12.98, 11.38], [0.61, 1.7, 7.38], [5.32, 1.83, 1.62], [4.43, 1.46, 7.78], [3.66, 9.85, 4.48], [2.81, 4.56, 5.7], [10.37, 8.88, 5.17], [7.66, 4.52, 1.37], [11.27, 9.32, 12.15], [2.08, 13.01, 10.06], [3.93, 5.27, 0.19], [2.84, 9.1, 0.53], [0.35, 6.34, 13.25], [4.3, 10.42, 7.87], [11.5, 3.59, 1.05], [10.61, 6.49, 2.25], [12.38, 3.69, 11.18]], "Ge": [[8.47, 11.67, 4.85], [13.44, 8.51, 3.3], [13.15, 4.89, 8.09], [5.63, 4.89, 8.59], [9.75, 2.31, 8.9], [9.77, 11.52, 2.66], [5.82, 3.68, 4.95], [8.81, 1.76, 4.16], [12.34, 11.73, 7.16], [0.48, 11.95, 0.18], [12.22, 9.38, 8.32], [8.4, 10.85, 11.68], [12.52, 0.55, 4.13], [5.67, 0.11, 12.09], [7.91, 10.21, 1.4], [5.07, 8.07, 7.15], [9.57, 4.06, 4.94], [6.15, 7.8, 10.46], [10.65, 5.17, 8.09], [6.12, 12.63, 4.87], [5.04, 11.2, 11.66], [1.23, 6.75, 8.28], [13.45, 8.26, 11.7], [1.95, 13.04, 2.18], [10.41, 0.4, 2.84]], "Se": [[7.54, 5.02, 3.77], [0.4, 4.89, 5.61], [7.72, 12.43, 13.36], [0.68, 3.11, 9.39], [9.74, 5.27, 0.34], [0.66, 1.63, 2.84], [11.52, 4.49, 3.35], [2.37, 10.11, 6.44], [12.33, 7.8, 1.18], [0.97, 12.86, 7.89], [10.7, 1.9, 11.12], [1.93, 9.93, 2.69], [0.49, 0.14, 11.79], [3.51, 3.51, 1.92], [11.57, 11.52, 13.41], [7.27, 2.44, 0.41], [5.09, 9.72, 0.07], [3.2, 10.82, 10.08], [3.76, 7.5, 10.86], [11.22, 5.68, 10.44], [9.1, 7.88, 3.4], [8.72, 10.01, 6.52], [2.71, 2.11, 6.16], [6.19, 6.32, 0.46], [3.87, 0.36, 0.41], [10.75, 1.36, 0.73], [5.36, 8.18, 4.79], [3.66, 1.29, 10.06], [2.35, 6.8, 1.18], [4.59, 11.78, 3.36]]}}, "density": {"method": "The volume that VASP's r²SCAN+rVV10 gave after the learned potential's quench.", "known_error": "It was about 4% under the measured density in 32 chalcogenide glasses and films.", "g_per_cm3": 4.89}, "thermal_conductivity": {"method": "Calculated by the harmonic theory of Allen and Feldman, in r²SCAN+rVV10 without spin, by our plane-wave PAW DFT code. That relaxed the cell's atoms again at its volume, to 0.003 eV/Å, and found its force constants by perturbation theory, at 420 eV and Γ. They were interpolated to 4×4×4 wavevectors. The long-ranged forces of the Born charges are left out in this cell, and the levels there are smeared by 0.05 eV. A mode's diffusivity sums its couplings to the others by the heat flux, and we gave that sum's delta function a Gaussian's standard deviation of 0.52 meV, which is four spacings of the lower half of the modes. The modes have Bose–Einstein statistics, and the structure is frozen at every temperature. Anharmonicity, the long free paths of sound waves, any electrons' heat and a film's interfaces are left out.", "known_error": "It usually reads low, and it failed its check on changes. For about 35 chalcogenide glasses and films at room temperature, it gave a median of about 0.75 of the measured value, and 0.6 to 1.15 for eight in ten. Most bulk selenides read about 0.7, as did Ge₂Sb₂Te₅, the best-measured film, while one laboratory's films and two Te-rich glasses mostly read high. It followed the changes among bulk Ge–Ga–Se glasses, but among like tellurides it did worse than assuming none. Other temperatures are unchecked, and many such glasses soften or crystallise below 600 K.", "at_300_k_w_per_m_k": 0.22, "along_x_y_and_z_at_300_k_w_per_m_k": [0.223, 0.228, 0.209], "by_temperature_w_per_m_k": {"100 K": 0.19, "150 K": 0.207, "200 K": 0.214, "250 K": 0.218, "300 K": 0.22, "400 K": 0.222, "500 K": 0.223, "600 K": 0.224}, "notes_on_the_results": {"cautions": ["Its response to a field was very uneven, or off by over 10% by the program's estimate, so it was run again without the field."]}}, "run_times": ["r²SCAN+rVV10 relaxation, perturbation theory with a field and Allen–Feldman sums in our DFT code (97 atoms): 2,659 s on 16 vCPUs (AMD EPYC).", "r²SCAN+rVV10 relaxation, perturbation theory and Allen–Feldman sums in our DFT code (97 atoms): 2,823 s on 16 vCPUs (AMD EPYC)."]}